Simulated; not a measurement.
{"formula": "Mg2InVN4", "space_group": "Pmn2_1", "property": "second-order optical susceptibility", "method": {"name": "r²SCAN perturbation theory to third order, for the electrons at low frequency with the ions held", "program": "The DFT code, with our own scripts for the figures over directions", "known_error": "In our tests on 17 crystals with gaps over 1.5 eV in r²SCAN, a main entry was typically 15% from the one measured with infrared light and at worst 3 times it, in NaNO₂, and small entries were far rougher."}, "notes": ["The response has local fields but no excitons, and keeps r²SCAN's own gap, which is about 2.7 eV on its k-mesh, though a mesh can miss the band edges.", "d is half of χ⁽²⁾, in Voigt's notation with x, y and z along a, b and c. Symmetry, and Kleinman's at low frequency, gives the entries that aren't listed, and all change sign in the inverted crystal.", "A powder's d is Kurtz and Perry's root mean square over orientations, which ignores phase matching. The largest d is a size, without its sign.", "Miller's ratio is the powder's d over the cube of the mean linear susceptibility.", "The remaining notes are on the crystal's structure and ground state.", "The gap in r²SCAN is typically 20 to 30% too narrow, by our tests."], "values": {"powder_d_pm_per_V": 8.68, "largest_d_with_pump_and_harmonic_polarised_alike_pm_per_V": 13.0, "light_polarised_for_that_d": "along c", "d_pm_per_V": {"d33": -13.0, "d31": 9.57, "d32": 7.73}, "refractive_indices_for_light_polarised": {"along a": 2.52, "along b": 2.247, "along c": 2.454}, "miller_ratio_pm_per_V": 0.078}, "structure": {"cell": {"a": 6.659, "b": 5.797, "c": 5.313}, "sites": [["Mg", "4b", 0.2481, 0.1677, 0], ["In", "2a", 0, 0.3444, 0.4987], ["V", "2a", 0, 0.6735, 0.9933], ["N", "2a", 0, 0.3722, 0.0898], ["N", "2a", 0, 0.6846, 0.6562], ["N", "4b", 0.2236, 0.8234, 0.1064]], "relaxed_in": "r²SCAN", "starting_structure": "a calculated one from the Alexandria database"}, "ground_state": {"method": "r²SCAN", "program": "dft", "energy_above_hull_meV_per_atom": 10, "magnetic_order": "none"}, "run_times": {"this_property": ["r²SCAN DFPT Raman tensors and χ⁽²⁾ with their ground state (16 atoms, 80 k-points, further k-points of its own for the field's response): 71 s on 16 vCPUs (AMD EPYC)."]}}